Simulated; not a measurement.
{"material": "amorphous Zn₇₁Si₂₉ oxide", "family": "amorphous oxide semiconductors", "design": {"base": "Zn", "second": "Si", "second_percent": 29, "third": null, "third_percent": 0, "fourth": null, "fourth_percent": 0}, "nominal_atomic_percent": {"O": 56.33, "Si": 12.66, "Zn": 31.0}, "method": "One cell of this glass, which learned potentials quenched from the melt and DFT then relaxed. One cell's values scatter about the glass's. Springs kept the hot anions from pairing. So fast a quench leaves more disorder than a real glass has, and the composition may really crystallise or unmix. VASP then calculated the cells in r²SCAN+rVV10 at one k-point, without spin. A cell counts as relaxed if no force is over 0.15 eV/Å. A learned potential proposes how the ions follow a strain or a field, and directions in which it slides are pinned. That can leave one cell's modulus a fifth too high. The moduli are Voigt's averages, an upper bound. Neighbours are counted within 1.32 times the cation's usual distance to its three nearest anions, and their means are over the cations. The mean bond length averages each kind of bond's median. The formation energy is from the elements' crystals and molecules, whose runs had their own cutoff and k-meshes, with no correction. The electrons' responses are plain r²SCAN's. ε∞ is from our DFT code, by perturbation theory on a 3×3×3 mesh, with the cells as VASP had relaxed them. The ions' part of κ is VASP's, with Born charges from a finite field at one k-point. The spectrum is VASP's, of independent electrons on a 3×3×3 mesh, with the empty bands raised by HSE06's shift. Tauc's line is fitted where α is 30,000 to 200,000 per cm, and no gap is given where it ends well below the cells' lowest transitions. The index is at 633 nm, from our DFT code's ε∞, with that spectrum's dispersion.", "check_against_measurements": {"summary": "Against measurements on dense films and bulk glasses of oxides and oxynitrides, this method's mean error, and its root-mean-square error in a change, were: density 1% low and 5% (45 cases); Young's modulus 18% low and 21% (29 cases); index 1% high and 3% (34 cases); dielectric constant κ 3% low and 37% (76 cases); Tauc gap 13% low and 23% (31 cases, and 1 with no value). Over amorphous materials of all sorts, they were 1% high and 2% for 50 bond lengths, and 1% high and 13% for 53 coordination numbers. No formation energy or thermal conductivity was compared. Those cases had ε∞ from VASP's finite field at one k-point, so the index and κ with our DFT code's ε∞ haven't been compared with measurements.", "properties": {"density": {"bar": "met", "least_change_taken_as_resolved": "12%"}, "Young's modulus": {"bar": "missed, with an error in a change of 21% (23% among films), against a bar of 11% and 64% for predicting no change", "least_change_taken_as_resolved": "26%"}, "refractive index": {"bar": "missed, with an error in a change of 4.1% among films, against a bar of 3.5% and 19% for predicting no change", "least_change_taken_as_resolved": "7%"}, "dielectric constant κ": {"bar": "missed, with an error in a change of 37% (45% among films), against a bar of 15% and 90% for predicting no change", "least_change_taken_as_resolved": "57%"}, "mean bond length": {"bar": "missed, with an error in a change of 2.7% among films, against a bar of 2% and 22% for predicting no change", "least_change_taken_as_resolved": "4%"}, "mean coordination number": {"bar": "missed, with an error in a change of 13% (15% among films), against a bar of 10% and 69% for predicting no change", "least_change_taken_as_resolved": "17%"}}}, "atoms_in_the_cell": {"O": 58, "Si": 13, "Zn": 32}, "density_g_per_cm3": 4.617, "youngs_modulus_gpa": 95.319, "mean_coordination": 4.222, "mean_bond_length_angstrom": 1.882, "formation_energy_ev_per_atom": -2.121, "static_dielectric_constant": 10.507, "refractive_index": 1.842, "bulk_modulus_gpa": 102.721, "shear_modulus_gpa": 35.425, "electronic_dielectric_constant": 3.309, "hse06_gap_between_levels_at_gamma_ev": 3.593, "failures": [], "structure_from_the_learned_potential": {"cubic_cell_side_angstrom": 10.715, "positions_angstrom": {"O": [[9.291, 4.365, 8.203], [4.149, 7.544, 8.96], [7.938, 10.476, 5.059], [7.022, 8.557, 10.04], [0.184, 10.085, 9.923], [9.172, 6.744, 6.045], [4.126, 6.155, 3.402], [3.674, 8.841, 2.088], [0.215, 0.599, 7.048], [7.075, 0.563, 10.244], [0.858, 7.533, 5.474], [1.341, 5.875, 7.348], [9.669, 1.717, 9.533], [4.806, 3.7, 4.291], [9.924, 7.763, 8.656], [7.167, 6.593, 7.587], [10.386, 4.043, 5.084], [3.367, 0.591, 1.229], [9.504, 8.322, 3.955], [4.323, 6.363, 0.688], [5.395, 9.237, 4.239], [6.707, 7.066, 5.016], [1.063, 6.542, 2.76], [6.245, 0.515, 2.079], [8.599, 1.524, 6.685], [9.737, 9.372, 6.351], [6.305, 2.129, 8.007], [1.206, 2.907, 8.023], [5.874, 4.564, 9.015], [1.874, 8.497, 7.724], [7.531, 4.623, 5.687], [6.871, 8.039, 2.272], [9.564, 0.592, 1.237], [3.313, 0.07, 3.846], [0.598, 2.582, 2.861], [10.306, 0.891, 4.606], [1.081, 1.676, 0.194], [2.331, 1.789, 5.929], [4.834, 10.218, 9.623], [7.843, 2.52, 3.28], [7.784, 3.3, 0.358], [0.576, 4.517, 0.113], [3.133, 5.18, 9.576], [6.472, 4.801, 2.203], [3.452, 6.875, 6.177], [4.019, 9.753, 6.346], [5.36, 1.024, 5.23], [9.931, 7.675, 1.017], [4.522, 2.582, 10.071], [4.082, 3.404, 7.476], [9.123, 4.854, 2.233], [2.506, 0.577, 8.347], [2.061, 7.443, 0.027], [1.271, 9.937, 2.371], [3.258, 3.985, 2.04], [7.024, 9.905, 7.946], [2.359, 4.406, 4.516], [7.814, 5.852, 0.159]], "Si": [[10.01, 8.036, 5.442], [2.875, 10.236, 2.359], [3.637, 4.562, 3.54], [5.187, 3.121, 8.624], [7.818, 4.651, 1.282], [1.577, 1.467, 7.343], [7.585, 6.2, 6.044], [3.346, 6.711, 10.101], [4.434, 10.363, 4.967], [10.466, 0.779, 10.596], [6.43, 9.973, 9.486], [9.482, 0.336, 5.854], [2.004, 7.241, 6.72]], "Zn": [[10.231, 6.022, 7.961], [2.786, 7.086, 2.038], [5.431, 6.352, 8.351], [2.446, 4.397, 7.946], [0.037, 0.703, 2.778], [4.734, 7.446, 4.941], [7.977, 1.646, 8.81], [0.341, 8.148, 10.249], [7.482, 8.7, 4.107], [0.783, 5.531, 4.4], [3.598, 9.49, 8.184], [7.842, 1.541, 1.272], [10.58, 5.813, 1.278], [10.652, 3.417, 9.436], [6.941, 0.954, 3.862], [0.307, 9.588, 8.013], [6.7, 3.951, 3.981], [5.545, 9.433, 2.183], [4.118, 2.575, 5.716], [8.097, 8.222, 8.375], [1.164, 2.688, 4.711], [1.447, 3.324, 1.34], [9.082, 3.481, 6.409], [5.668, 6.545, 2.124], [0.162, 8.335, 2.57], [7.78, 4.656, 9.328], [2.715, 0.986, 10.164], [5.198, 1.014, 0.467], [8.052, 7.749, 0.753], [4.146, 4.3, 0.356], [6.708, 0.574, 6.626], [9.579, 3.342, 3.398]]}}, "structure_relaxed_by_dft": {"cubic_cell_side_angstrom": 10.678, "positions_angstrom": {"O": [[9.178, 4.391, 8.168], [4.207, 7.596, 8.948], [8.022, 10.37, 4.931], [7.003, 8.556, 9.997], [0.271, 10.031, 9.892], [9.19, 6.679, 6.007], [4.15, 6.132, 3.456], [3.698, 8.804, 2.155], [0.183, 0.557, 7.008], [6.944, 0.555, 10.341], [0.967, 7.439, 5.463], [1.366, 5.779, 7.346], [9.557, 1.61, 9.434], [4.811, 3.643, 4.278], [9.836, 7.733, 8.616], [7.063, 6.629, 7.455], [10.353, 4.012, 5.062], [3.318, 0.572, 1.221], [9.568, 8.18, 3.901], [4.375, 6.416, 0.735], [5.422, 9.223, 4.261], [6.729, 7.017, 4.881], [1.087, 6.461, 2.723], [6.118, 0.575, 2.197], [8.593, 1.536, 6.459], [9.756, 9.286, 6.276], [6.386, 2.298, 8.066], [1.116, 2.854, 8.002], [5.743, 4.761, 8.784], [1.862, 8.385, 7.758], [7.505, 4.595, 5.633], [6.902, 8.036, 2.237], [9.49, 0.497, 1.221], [3.365, 0.131, 3.842], [0.596, 2.614, 2.808], [10.415, 0.833, 4.547], [1.012, 1.65, 0.198], [2.311, 1.746, 5.916], [4.752, 10.22, 9.596], [7.83, 2.47, 3.33], [7.755, 3.145, 0.403], [0.55, 4.489, 0.031], [3.156, 5.228, 9.598], [6.398, 4.722, 2.073], [3.594, 6.741, 6.331], [3.852, 9.547, 6.246], [5.347, 0.977, 5.401], [9.918, 7.618, 0.975], [4.691, 2.747, 10.127], [4.002, 3.322, 7.511], [9.041, 4.816, 2.166], [2.48, 0.535, 8.309], [2.123, 7.497, 0.052], [1.293, 9.886, 2.39], [3.236, 4.021, 2.049], [6.924, 9.921, 7.929], [2.381, 4.37, 4.565], [7.799, 5.791, 0.067]], "Si": [[10.065, 7.948, 5.396], [2.889, 10.198, 2.396], [3.634, 4.535, 3.563], [5.179, 3.235, 8.616], [7.773, 4.582, 1.168], [1.537, 1.43, 7.318], [7.59, 6.178, 5.946], [3.422, 6.764, 10.091], [4.427, 10.314, 4.996], [10.371, 0.739, 10.535], [6.354, 9.964, 9.486], [9.489, 0.306, 5.746], [2.054, 7.137, 6.756]], "Zn": [[10.226, 5.989, 7.924], [2.811, 7.044, 2.047], [5.021, 6.315, 7.796], [2.376, 4.294, 8.117], [0.072, 0.723, 2.7], [4.735, 7.463, 4.916], [7.748, 2.082, 9.383], [0.38, 8.067, 10.173], [7.566, 8.663, 4.032], [0.794, 5.462, 4.367], [3.609, 9.436, 8.14], [7.788, 1.431, 1.489], [10.539, 5.756, 1.244], [10.475, 3.361, 9.39], [6.877, 0.945, 3.994], [0.289, 9.515, 7.963], [6.685, 3.936, 3.918], [5.565, 9.418, 2.193], [4.072, 2.568, 5.723], [8.023, 8.276, 8.268], [1.133, 2.615, 4.684], [1.466, 3.325, 1.275], [9.046, 3.436, 6.399], [5.722, 6.532, 2.178], [0.218, 8.278, 2.502], [7.602, 5.207, 8.929], [2.514, 0.642, 10.169], [5.115, 1.11, 0.52], [8.049, 7.72, 0.687], [4.27, 4.382, 0.45], [6.798, 0.794, 6.796], [9.542, 3.353, 3.378]]}}, "run_times": ["r²SCAN response to a field in our DFT code, 4 runs (101 to 103 atoms): 27 to 34 s each on one H100."]}